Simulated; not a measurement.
{"formula": "Tl2CdGeTe4", "space_group": "I-42m", "property": "Raman spectrum", "method": {"name": "harmonic modes at Γ, from force constants by displacements in r²SCAN+rVV10, and Born charges and Raman tensors by perturbation theory in r²SCAN, with Placzek's formula for a powder's areas at 532 nm and 300 K, off resonance", "program": "The DFT code, with our own scripts for the modes, their symmetries and their areas", "known_error": "In our tests on 40 insulators, half of 110 measured Raman lines were met within 1.4%, and nine in ten within 7%."}, "notes": ["Strongest means of largest area. Widths aren't calculated, and a narrow line may stand taller.", "Only a few kinds of bond are examined in naming a mode's motion, so it may also stretch others.", "The vibrations are calculated without spin–orbit coupling, which can shift them with such heavy atoms.", "Stability away from Γ wasn't calculated."], "caution": "Some of these results are doubtful; see the notes after them.", "structure": {"cell": {"a": 8.443, "c": 7.102}, "sites": [["Tl", "4c", 0, 0.5, 0], ["Cd", "2a", 0, 0, 0], ["Ge", "2b", 0, 0, 0.5], ["Te", "8i", 0.174, 0.174, 0.2753]], "relaxed_in": "r²SCAN+rVV10", "starting_structure": "a measured one from the Crystallography Open Database"}, "values": {"lines_allowed_by_symmetry": 13, "strongest_line_cm-1": null, "strongest_line_percent_of_area": null, "strongest_line_efficiency_1e-9_per_cm_per_sr": null, "total_efficiency_1e-9_per_cm_per_sr": null, "lines": [{"frequency_cm-1": 27, "symmetry": "E", "area_percent_of_strongest": null, "kinetic_energy_and_motion": "Tl 84%"}, {"frequency_cm-1": 28, "symmetry": "B2", "area_percent_of_strongest": null, "kinetic_energy_and_motion": "Tl 63%, Te 27%"}, {"frequency_cm-1": 40, "symmetry": "E", "area_percent_of_strongest": null, "kinetic_energy_and_motion": "Tl 48%, Cd 27%, Te 25%"}, {"frequency_cm-1": 49, "symmetry": "E", "area_percent_of_strongest": null, "kinetic_energy_and_motion": "Te 52%, Tl 23%"}, {"frequency_cm-1": 83, "symmetry": "B1", "area_percent_of_strongest": null, "kinetic_energy_and_motion": "Te 100%"}, {"frequency_cm-1": 85, "symmetry": "E", "area_percent_of_strongest": null, "kinetic_energy_and_motion": "Te 87%"}, {"frequency_cm-1": 93, "symmetry": "B2", "area_percent_of_strongest": null, "kinetic_energy_and_motion": "Te 63%, Cd 26%"}, {"frequency_cm-1": 112, "symmetry": "A1", "area_percent_of_strongest": null, "kinetic_energy_and_motion": "Te 100%"}, {"frequency_cm-1": 114, "symmetry": "E", "area_percent_of_strongest": null, "kinetic_energy_and_motion": "Te 54%, Cd 45%"}, {"frequency_cm-1": 133, "symmetry": "A1", "area_percent_of_strongest": null, "kinetic_energy_and_motion": "Te 100%"}, {"frequency_cm-1": 148, "symmetry": "B2", "area_percent_of_strongest": null, "kinetic_energy_and_motion": "Cd 53%, Te 39%"}, {"frequency_cm-1": 212, "symmetry": "E", "area_percent_of_strongest": null, "kinetic_energy_and_motion": "Ge 72%, Te 28%; stretches Ge–Te"}, {"frequency_cm-1": 220, "symmetry": "B2", "area_percent_of_strongest": null, "kinetic_energy_and_motion": "Ge 70%, Te 25%; stretches Ge–Te"}], "optical_modes_by_where_symmetry_allows_them": {"Raman": "2A1 + B1", "Raman and infrared": "4B2 + 6E", "neither Raman nor infrared": "2A2"}, "mean_electronic_permittivity": 11.92}, "ground_state": {"method": "r²SCAN+rVV10", "program": "dft", "energy_above_hull_meV_per_atom": 0, "magnetic_order": "none"}, "notes_on_the_results": {"notes": ["In r²SCAN+rVV10 the least direct gap is only 0.55 eV, under our limit of 0.7 eV, below which a response of third order depends strongly on the gap, and may not be converged. So the lines' areas are unsettled, and nothing that rests on them counts as a value.", "Its lines under 50 cm⁻¹ aren't counted among the strongest, in the shares or in the efficiencies. They lie close to the laser's own line, and their areas go nearly as the inverse square of an unsure frequency. As calculated, and in percent of the strongest line above 50 cm⁻¹, those areas are 4 at 27, 1 at 28, 20 at 40 and 31 at 49 cm⁻¹.", "By the unsettled areas, the line of largest area above 50 cm⁻¹, at 133 cm⁻¹ and of symmetry A1, has an efficiency of 45804 × 10⁻⁹ per cm and steradian, and 63% of the area of all the transverse lines above 50 cm⁻¹. Together, they have 72987 × 10⁻⁹ per cm and steradian.", "In the vibration at 133 cm⁻¹, with the largest move of an atom taken as 0.1 Å, the first-order changes of length include +0.09 Å for Ge–Te (2.62 Å long) and +0.06 Å for Cd–Te (2.85 Å long).", "With a least direct gap of only 0.55 eV in r²SCAN+rVV10, the Raman strengths are rough, and in our test a gap of 1.2 eV gave ZnO the wrong strongest line. They grow fast as a gap narrows, so any error in the gap shows in them, and a laser of 2.33 eV that is near the real gap, or above it, gives other strengths, by resonance.", "Polar modes are given at their transverse frequencies, with only the Raman area that is scattered within about 15 cm⁻¹ of those. Their longitudinal and oblique waves scatter at other frequencies, up to 225 cm⁻¹, and are left out of the lines, the total and the shares.", "The remaining notes are on the crystal's structure and ground state.", "In r²SCAN+rVV10, a gap as narrow as this crystal's is often half the real one, or less."]}, "run_times": {"this_property": ["r²SCAN+rVV10 finite-difference Γ-point phonons with their ground state, 2 runs (8 atoms): 90 s (192 k-points) and 4.0 min (9×9×9 k-mesh) on 16 vCPUs (AMD EPYC).", "r²SCAN DFPT permittivity and Born charges with their ground state (8 atoms, 192 k-points, further k-points of its own for the field's response): 3.6 min on 4 vCPUs (Intel Xeon 6975P-C).", "r²SCAN DFPT Raman tensors and χ⁽²⁾ with their ground state (8 atoms, 4×4×4 k-mesh, 8×8×8 k-mesh for the density and further k-points of its own for the field's response): 7.8 min on 16 vCPUs (AMD EPYC).", "Together these used 3.8 vCPU-hours."]}}